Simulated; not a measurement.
{"property": "hyperfine couplings of a paramagnetic defect, as ESR and ENDOR would see them", "host": "monoclinic HfO₂", "formula": "HfO2", "defect": "Al on a site of Hf next to Sc on a site of Hf", "symbol": "Al_Hf–Sc_Hf", "charge": -1, "spin_S": "1/2", "method": "Every coupling is calculated by DFT, and not measured, in the plane-wave PAW program VASP 6.6.1 (a patched build), with the tensors as in Szász, Hornos, Marsman and Gali (Phys. Rev. B 88, 075202). Each is under its method's name: the screened hybrid HSE06; DD-PBE0, an unscreened hybrid with a share of 1/ε∞ = 0.22 of exact exchange (with ε∞ from r²SCAN in our DFT code); the meta-GGA r²SCAN; or the GGA PBEsol. With less exact exchange a trapped carrier tends to spread further. The cell has 144 sites, on r²SCAN's lattice from our DFT code, with the Γ point alone, a cutoff of 400 eV and the PAW files Al_GW, Hf_sv, O and Sc_sv. The starting structure and the spin came from an earlier search over sites, shapes and spins, in r²SCAN and HSE06 in our DFT code. HSE06 relaxed it at that spin, aiming at forces under 0.05 eV/Å. Each method was then made self-consistent at that one structure and spin, from HSE06's orbitals. The contact term includes VASP's perturbative term for the core's polarisation at O and Sc, which VASP finds with a GGA's potential in every method. It leaves out the frozen core's polarisation at Al and Hf. No quadrupole coupling is given for Hf, as the field gradient there depends too much on the PAW file or on spin–orbit coupling. The calculation is scalar-relativistic, with no spin–orbit coupling, and so has no g shift and no orbital term. It has no vibrations either. Nuclear spins, moments and abundances are from EasySpin's table, after Stone (IAEA INDC(NDS)-0658 and 0650).", "lab_check": "For nuclei other than transition-metal guests' own, the method passed its check against 73 measured couplings of 45 centres: HSE06's median error in a coupling's size was 7%, with 65 within 30%. DD-PBE0's was 7%, r²SCAN's 10% and PBEsol's 19%. HSE06's median error in 16 measured quadrupole couplings' sizes was 8%, and 58 of 71 centres had the point group of their source's model. Signs weren't checked, and many of the measured values were read from abstracts or from others' tables. Another 8 measured centres have no finished calculation.", "known_error": "In tests in HSE06 on a few centres, the largest coupling of the atom with the most spin changed by up to 7% in a cell twice as large (5 centres, in SiC, AlN, Si₃N₄ and HfO₂), by up to 3% with a higher cutoff and finer grids (9 centres), and by under 1% when relaxed further (10). In the first two of those tests, weaker couplings changed by up to 11% and 6%. All of those were at the Γ point. For five more centres in smaller cells of InGaZnO₄, In₂O₃ and ZnO, three of them at a mean-value point, the higher cutoff and finer grids changed none by over 4%. In narrower gaps the spin reaches further, and the errors are larger: for Se⁺ in Si, in PBEsol, 512 sites on a mesh changed the nearest Si's coupling by about 20%, and a weaker one by over a factor of two. Each PAW file was tested on a few small radicals or free ions, against all-electron X2C in PySCF in the same functional, with the coupling's operator by our own code. Each isotope below has VASP's error in a for the worst test with s-like spin, and for the worst with pure p or d spin, whose a comes from polarisation alone, where there was such a test. Those errors are percentages of the all-electron HSE06 value, and a positive one lies on the side away from zero. With p or d spin, much of r²SCAN's and PBEsol's difference from HSE06 in a is this error in the core's treatment, so b and the atoms' spins compare the functionals more fairly. The field gradients weren't tested in that way. Quadrupole couplings of B, Zn, Ga, Ge and In may be somewhat off. Searching 61 defects again, with three times the random moves, found a lower state at 7 of their 183 stable charges (4%).", "definitions": "Couplings are for H = S·A·I, with the state's whole spin S, and include the sign of the isotope's magnetic moment. The isotropic part a is the contact term. The axial part b is half of the dipolar principal value of largest size, so an axial tensor has a + 2b along its axis and a − b across it. At g = 2, 28.0 MHz splits a line by 1 mT. Vzz is the electric field gradient's principal value of largest size, and η is |Vxx − Vyy|/|Vzz|. In the methods other than HSE06, b and Vzz are from the principal values whose axes lie nearest to HSE06's. An atom's spin is the net spin, in electrons, of all the space that is nearer to it than to any other atom, so a vacancy's is shared among its neighbours. The parts by angular momentum are those within its PAW sphere, which misses much of a diffuse orbital and can take in some of a neighbour's. Places are in Å from the defect's middle. They and the axes are in the Cartesian frame of the primitive cell below. A small v is a vacancy.", "notes": ["In the search this charge was never the lowest, at any Fermi level in the gap, so it would be seen only out of equilibrium, as after light or irradiation.", "The quadrupole coupling of Al may be somewhat too small, through its PAW file."], "structure_in_HSE06": {"in_words": "One Al lies 0.35 Å from a 7-fold site of Hf, with 6 O at 1.84 to 2.18 Å. One Sc lies on a 7-fold site of Hf, with 7 O at 2.04 to 2.76 Å. Those two atoms are 4.16 Å apart.", "atoms_as_element_x_y_z_spin": ["Al -1.46 -1.44 0.34 -0.01", "Sc 1.46 1.44 -0.34 0.01", "O 0.16 -2.31 0.40 0.01", "O -0.87 0.01 -0.69 0.63", "O -0.79 -0.60 1.94 0.01", "O -2.54 -2.74 1.29 0.00", "O 0.19 2.86 0.40 0.00", "O -2.18 -2.54 -1.25 0.00", "O 0.60 2.02 -2.17 0.00", "O 2.97 2.53 -1.34 0.00", "O 2.03 -0.08 1.07 0.00", "O -3.07 -0.15 1.03 0.00", "O 2.55 2.47 1.30 0.00", "O 2.48 -0.18 -1.56 0.00", "O -2.76 0.02 -1.73 0.35"]}, "spin_on_all_atoms_by_element": {"HSE06": {"Al": -0.01, "Hf": -0.02, "O": 1.02, "Sc": 0.01}, "DD-PBE0": {"Al": -0.01, "Hf": -0.02, "O": 1.02, "Sc": 0.01}, "r²SCAN": {"Al": -0.01, "Hf": -0.02, "O": 1.02, "Sc": 0.01}, "PBEsol": {"Al": 0.0, "Hf": -0.01, "O": 1.01, "Sc": 0.01}}, "isotopes": {"²⁷Al": {"I": "5/2", "γ/2π_MHz/T": 11.103, "Q_barn": 0.1466, "natural_abundance_percent": 100.0, "tests_on_radicals": {"with s-like spin": {"all_electron_a_in_HSE06_MHz": 640, "VASP's_error_percent": {"HSE06": -1, "r²SCAN": -5, "PBEsol": 0}}, "with pure p spin": {"all_electron_a_in_HSE06_MHz": -118, "VASP's_error_percent": {"HSE06": 4, "r²SCAN": 11, "PBEsol": -4}}, "VASP's_error_in_b_in_HSE06_percent": 0}}, "⁴⁵Sc": {"I": "7/2", "γ/2π_MHz/T": 10.359, "Q_barn": -0.22, "natural_abundance_percent": 100.0, "tests_on_radicals": {"with pure d spin": {"all_electron_a_in_HSE06_MHz": -230, "VASP's_error_percent": {"HSE06": 3, "r²SCAN": -24, "PBEsol": 4}}, "with s-like spin": {"all_electron_a_in_HSE06_MHz": 1569, "VASP's_error_percent": {"HSE06": -4, "r²SCAN": 1, "PBEsol": -4}}, "VASP's_error_in_b_in_HSE06_percent": 13}}, "¹⁷O": {"I": "5/2", "γ/2π_MHz/T": -5.774, "Q_barn": -0.0256, "natural_abundance_percent": 0.038, "tests_on_radicals": {"with s-like spin": {"all_electron_a_in_HSE06_MHz": -275, "VASP's_error_percent": {"HSE06": 3, "r²SCAN": 15, "PBEsol": 6}}, "with pure p spin": {"all_electron_a_in_HSE06_MHz": -58.8, "VASP's_error_percent": {"HSE06": 5, "r²SCAN": 69, "PBEsol": 19}}, "VASP's_error_in_b_in_HSE06_percent": 2}}, "¹⁷⁷Hf": {"I": "7/2", "γ/2π_MHz/T": 1.728, "Q_barn": 3.37, "natural_abundance_percent": 18.6, "tests_on_radicals": {"with pure d spin": "none", "with s-like spin": {"all_electron_a_in_HSE06_MHz": 511, "VASP's_error_percent": {"HSE06": 10, "r²SCAN": 10, "PBEsol": 12}}, "VASP's_error_in_b_in_HSE06_percent": -7}}}, "about_the_shells": "No symmetry was imposed on the runs. The approximate point group has those of the crystal's operations that keep the nearby atoms within 0.07 Å (0.2 Å in a flexible network, if its bonds match), and the main spins and their couplings within 15%, in HSE06 or on a mesh if one was run. Spins and tensors are averaged over it, since the supercell and its k-point often have less symmetry than the defect. Where they split like nuclei by more than that, the group found is too low. A shell is the nuclei of one element that lie about as far from the defect's middle and whose principal values match within about 5% of the largest, by symmetry or by chance. Its values are their mean, and its place, neighbours and axis are those of one of them. Only the defect's own atoms, those with the most spin and the most strongly coupled are given, and none that lies nearly as close to the defect's image in the next cell. The values are for one frozen structure, whose spin can be gathered on fewer atoms than ESR finds. A real centre that hops or tunnels between like distortions shows their average, and one on another of the host's sites may differ.", "approximate_point_group": "C1", "shells": [{"nucleus": "²⁷Al", "count": 1, "role": "the defect's own", "place_Å": "-1.46 -1.44 0.34", "from_the_nearest_atom_with_the_most_spin_Å": 1.87, "neighbours": "6 O at 1.84 to 2.18 Å", "spin_on_each_atom": {"HSE06": -0.005, "DD-PBE0": -0.005, "r²SCAN": -0.005, "PBEsol": -0.004}, "spin_in_its_sphere_in_HSE06": {"s": -0.002, "p": -0.003, "d": -0.001}, "isotropic_a_MHz": {"HSE06": -15.9, "DD-PBE0": -15.4, "r²SCAN": -15.4, "PBEsol": -13.7}, "axial_b_MHz": {"HSE06": 0.94, "DD-PBE0": 0.94, "r²SCAN": 0.83, "PBEsol": 0.87}, "principal_values_in_HSE06_MHz": [-17.1, -16.5, -14.0], "axis_of_b_in_HSE06": "0.17 0.80 -0.58", "quadrupole_coupling_eQVzz/h_MHz": {"HSE06": -4.33, "DD-PBE0": -4.34, "r²SCAN": -4.33, "PBEsol": -4.53}, "η_in_HSE06": 0.31}, {"nucleus": "⁴⁵Sc", "count": 1, "role": "the defect's own", "place_Å": "1.46 1.44 -0.34", "from_the_nearest_atom_with_the_most_spin_Å": 2.76, "neighbours": "7 O at 2.04 to 2.76 Å", "spin_on_each_atom": {"HSE06": 0.006, "DD-PBE0": 0.006, "r²SCAN": 0.006, "PBEsol": 0.008}, "spin_in_its_sphere_in_HSE06": {"p": 0.001, "d": 0.001}, "isotropic_a_MHz": {"HSE06": 2.48, "DD-PBE0": 2.61, "r²SCAN": 2.9, "PBEsol": 3.42}, "core's_part_of_a_in_HSE06_MHz": -0.23, "axial_b_MHz": {"HSE06": 2.04, "DD-PBE0": 2.06, "r²SCAN": 2.19, "PBEsol": 2.18}, "principal_values_in_HSE06_MHz": [6.56, 0.5, 0.37], "axis_of_b_in_HSE06": "0.83 0.54 0.11", "quadrupole_coupling_eQVzz/h_MHz": {"HSE06": -33.4, "DD-PBE0": -33.3, "r²SCAN": -33.3, "PBEsol": -31.5}, "η_in_HSE06": 0.42}, {"nucleus": "¹⁷O", "count": 1, "role": "the one with the most spin in HSE06", "place_Å": "-0.87 0.01 -0.69", "neighbours": "1 Al at 1.87 Å, 1 Hf at 2.12 Å and 1 Sc at 2.76 Å", "spin_on_each_atom": {"HSE06": 0.627, "DD-PBE0": 0.618, "r²SCAN": 0.591, "PBEsol": 0.536}, "spin_in_its_sphere_in_HSE06": {"s": 0.011, "p": 0.521}, "isotropic_a_MHz": {"HSE06": -52.3, "DD-PBE0": -49.4, "r²SCAN": -85.6, "PBEsol": -33.4}, "core's_part_of_a_in_HSE06_MHz": 84.0, "axial_b_MHz": {"HSE06": -98.1, "DD-PBE0": -96.7, "r²SCAN": -92.7, "PBEsol": -81.5}, "principal_values_in_HSE06_MHz": [-248, 46.2, 45.4], "axis_of_b_in_HSE06": "0.92 -0.04 0.38", "quadrupole_coupling_eQVzz/h_MHz": {"HSE06": -10.6, "DD-PBE0": -10.4, "r²SCAN": -9.81, "PBEsol": -8.49}, "η_in_HSE06": 0.58}, {"nucleus": "¹⁷O", "count": 1, "place_Å": "-2.76 0.02 -1.73", "from_the_nearest_atom_with_the_most_spin_Å": 2.16, "neighbours": "3 Hf at 2.10 to 2.14 Å and 1 O at 2.16 Å", "spin_on_each_atom": {"HSE06": 0.353, "DD-PBE0": 0.357, "r²SCAN": 0.362, "PBEsol": 0.367}, "spin_in_its_sphere_in_HSE06": {"s": 0.011, "p": 0.307}, "isotropic_a_MHz": {"HSE06": -72.0, "DD-PBE0": -69.2, "r²SCAN": -86.5, "PBEsol": -52.0}, "core's_part_of_a_in_HSE06_MHz": 50.4, "axial_b_MHz": {"HSE06": -59.2, "DD-PBE0": -59.6, "r²SCAN": -60.3, "PBEsol": -58.7}, "principal_values_in_HSE06_MHz": [-190, -13.0, -12.6], "axis_of_b_in_HSE06": "0.79 -0.18 0.59", "quadrupole_coupling_eQVzz/h_MHz": {"HSE06": -4.59, "DD-PBE0": -4.66, "r²SCAN": -4.66, "PBEsol": -4.67}, "η_in_HSE06": 0.33}, {"nucleus": "¹⁷⁷Hf", "count": 1, "place_Å": "-1.09 0.96 -2.58", "from_the_nearest_atom_with_the_most_spin_Å": 2.12, "neighbours": "7 O at 2.03 to 2.29 Å", "spin_on_each_atom": {"HSE06": -0.017, "DD-PBE0": -0.017, "r²SCAN": -0.015, "PBEsol": -0.011}, "spin_in_its_sphere_in_HSE06": {"s": -0.001, "p": -0.001, "d": -0.017}, "isotropic_a_MHz": {"HSE06": -23.5, "DD-PBE0": -22.5, "r²SCAN": -20.9, "PBEsol": -16.2}, "axial_b_MHz": {"HSE06": 0.74, "DD-PBE0": 0.74, "r²SCAN": 0.75, "PBEsol": 0.84}, "principal_values_in_HSE06_MHz": [-24.7, -23.7, -22.0], "axis_of_b_in_HSE06": "0.26 0.40 0.88"}, {"nucleus": "¹⁷⁷Hf", "count": 1, "place_Å": "-3.68 1.36 -0.33", "from_the_nearest_atom_with_the_most_spin_Å": 3.14, "neighbours": "7 O at 2.07 to 2.22 Å", "spin_on_each_atom": {"HSE06": -0.004, "DD-PBE0": -0.004, "r²SCAN": -0.004, "PBEsol": -0.003}, "spin_in_its_sphere_in_HSE06": {"d": -0.004}, "isotropic_a_MHz": {"HSE06": -7.38, "DD-PBE0": -7.27, "r²SCAN": -8.07, "PBEsol": -7.4}, "axial_b_MHz": {"HSE06": -0.3, "DD-PBE0": -0.3, "r²SCAN": -0.34, "PBEsol": -0.29}, "principal_values_in_HSE06_MHz": [-7.98, -7.19, -6.97], "axis_of_b_in_HSE06": "-0.41 0.76 0.51"}, {"nucleus": "¹⁷⁷Hf", "count": 1, "place_Å": "-3.28 -1.63 -2.95", "from_the_nearest_atom_with_the_most_spin_Å": 3.68, "neighbours": "7 O at 2.03 to 2.28 Å", "spin_on_each_atom": {"HSE06": 0.001, "DD-PBE0": 0.001, "r²SCAN": 0.001, "PBEsol": 0.003}, "isotropic_a_MHz": {"HSE06": -3.16, "DD-PBE0": -3.08, "r²SCAN": -4.88, "PBEsol": -4.33}, "axial_b_MHz": {"HSE06": 0.95, "DD-PBE0": 0.96, "r²SCAN": 0.93, "PBEsol": 1.03}, "principal_values_in_HSE06_MHz": [-4.26, -3.95, -1.26], "axis_of_b_in_HSE06": "-0.16 0.86 0.49"}, {"nucleus": "¹⁷⁷Hf", "count": 1, "place_Å": "-5.75 -1.19 -5.13", "from_the_nearest_atom_with_the_most_spin_Å": 6.7, "neighbours": "7 O at 2.04 to 2.25 Å", "spin_on_each_atom": {"HSE06": 0.0, "DD-PBE0": 0.0, "r²SCAN": 0.0, "PBEsol": 0.001}, "isotropic_a_MHz": {"HSE06": 1.33, "DD-PBE0": 1.42, "r²SCAN": 1.76, "PBEsol": 2.07}, "axial_b_MHz": {"HSE06": 0.17, "DD-PBE0": 0.18, "r²SCAN": 0.22, "PBEsol": 0.3}, "principal_values_in_HSE06_MHz": [1.66, 1.17, 1.15], "axis_of_b_in_HSE06": "0.55 0.14 0.82"}], "agreement_between_methods": {"about": "Each is against HSE06. The overlap is 1 − Σ|s − s′|/Σ(|s| + |s′|) over all atoms, and is 1 where their spins are the same. The counts and the mean are over the shells above that have a principal value of 5 MHz or more in HSE06, and the mean is of the changes' sizes, in the principal value whose axis lies nearest to that of HSE06's largest. DD-PBE0 has nearly HSE06's share of exact exchange in this host, so their agreement is little test.", "DD-PBE0": {"overlap_of_the_atoms'_spins": 0.99, "shells_with_the_same_sign_of_a": "6 of 6", "same_strongest_shell": true, "mean_change_in_the_largest_principal_value_percent": 2}, "r²SCAN": {"overlap_of_the_atoms'_spins": 0.96, "shells_with_the_same_sign_of_a": "6 of 6", "same_strongest_shell": true, "mean_change_in_the_largest_principal_value_percent": 9}, "PBEsol": {"overlap_of_the_atoms'_spins": 0.91, "shells_with_the_same_sign_of_a": "6 of 6", "same_strongest_shell": true, "mean_change_in_the_largest_principal_value_percent": 15}}, "host_crystal": {"space_group": "P2_1/c", "primitive_cell_Å": ["5.1136 0.0000 -0.0068", "0.0000 5.1816 0.0000", "-0.8647 0.0000 5.2237"], "supercell_matrix": [[-1, 2, -1], [1, 2, 1], [2, -1, -1]], "nearest_image_Å": 12.4}, "run_times": ["a rough start in PBEsol or PBEsol+U, an HSE06 relaxation, and the couplings in HSE06 and then in the three other methods, in VASP (144 atoms): 9,136 s on 16 vCPUs (AMD EPYC)."]}